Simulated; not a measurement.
{"formula": "Ca3Au2Al7", "space_group": "R-3m", "property": "Bader charges", "method": {"name": "r²SCAN, with Bader's analysis of the density", "program": "our DFT code", "known_error": "In our tests on over 100 crystals, our DFT code's and VASP's mean charges of an element differed by 0.01 e in the median, and by about 0.3 e at most, in perchlorates, where our DFT code's match a calculation with all the electrons."}, "notes": ["Sites are numbered by element in the order of the structure's list, and are given only where an element's atoms differ by 0.05 e or more.", "A Bader charge is not an oxidation state: in a salt it's usually smaller, and in an alloy it also counts how the atoms share the space.", "Our own script averages the atoms' charges, and gives any maximum of the density on a bond between two like atoms of a non-metal or metalloid to those atoms.", "Electrons between the atoms, as in an electride, count as an atom's unless the density has a maximum there.", "The values leave out spin–orbit coupling."], "structure": {"cell": {"a": 5.617, "c": 26.431}, "sites": [["Ca", "3a", 0, 0, 0], ["Ca", "6c", 0, 0, 0.1438], ["Au", "6c", 0, 0, 0.3359], ["Al", "3b", 0, 0, 0.5], ["Al", "18h", 0.1635, 0.8365, 0.2526]], "relaxed_in": "r²SCAN", "starting_structure": "a calculated one from the Alexandria database"}, "values": {"mean_charges_e": {"Ca": 1.32, "Au": -2.32, "Al": 0.1}, "charges_of_unlike_sites_e": {"Ca1": 1.42, "Ca2": 1.27, "Al1": -0.37, "Al2": 0.17}, "mean_basin_volumes_Å3": {"Ca": 14.4, "Au": 30.5, "Al": 19.5}}, "ground_state": {"method": "r²SCAN", "program": "our DFT code", "energy_above_hull_meV_per_atom": 41, "magnetic_order": "none"}, "run_times": {"this_property": ["Our DFT code, r²SCAN single point with Bader charges (12 atoms, 392 k-points): 33 s on 4 vCPUs (AMD EPYC)."]}}